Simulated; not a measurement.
{"material": "amorphous C₇₆H₂₄ at 2.646 g/cm³", "family": "covalent amorphous films", "design": {"base": "C", "second": "H", "second_percent": 24, "third": null, "third_percent": 0, "fourth": null, "fourth_percent": 0, "packing": 90}, "nominal_atomic_percent": {"C": 76.0, "H": 24.0}, "method": "One cell of this glass, which learned potentials quenched from the melt and DFT then relaxed. One cell's values scatter about the glass's. Springs hindered gas molecules from forming while it was hot, and where there is Si they also hinder any O from bonding to C or H. The density is an input. So fast a quench leaves far more dangling bonds than a real film has, and the composition may really crystallise or unmix. VASP then calculated the cells in r²SCAN+rVV10 at one k-point, without spin. A cell counts as relaxed if no force is over 0.15 eV/Å. A learned potential proposes how the ions follow a strain or a field, and directions in which it slides are pinned. That can leave one cell's modulus a fifth too high. The moduli are Voigt's averages, an upper bound. Neighbours are counted within 0.4 Å of the sum of their covalent radii but not across four-membered rings, and their means are over the atoms other than hydrogen. The mean bond length averages each kind of bond's median, and leaves out bonds to hydrogen. The formation energy is from the elements' crystals and molecules, whose runs had their own cutoff and k-meshes, with no correction. The electrons' responses are plain r²SCAN's. The spectrum is of independent electrons on a finer mesh, with the empty bands raised by HSE06's shift. The index is at 633 nm, from ε∞ in a finite field, with that spectrum's dispersion. A defect's absorption can pull a cell's index below √ε∞.", "check_against_measurements": {"summary": "Against measurements on deposited films, at their measured densities, this method's mean error, and its root-mean-square error in a change, were: Young's modulus 15% high and 31% (9 cases, and 4 with no value); index 31% high and 76% (10 cases, and 7 with no value); dielectric constant κ 4% low and 23% (13 cases, and 1 with no value). Over amorphous materials of all sorts, they were 1% high and 2% for 50 bond lengths, and 1% high and 13% for 53 coordination numbers. The index did no better than predicting no change. No formation energy or thermal conductivity was compared.", "properties": {"Young's modulus": {"bar": "missed, with an error in a change of 31%, against a bar of 22% and 143% for predicting no change", "least_change_taken_as_resolved": "37%"}, "dielectric constant κ": {"bar": "missed, with an error in a change of 23%, against a bar of 15% and 40% for predicting no change", "least_change_taken_as_resolved": "27%"}, "mean bond length": {"bar": "missed, with an error in a change of 2.7% among films, against a bar of 2% and 22% for predicting no change", "least_change_taken_as_resolved": "4%"}, "mean coordination number": {"bar": "missed, with an error in a change of 13% (15% among films), against a bar of 10% and 69% for predicting no change", "least_change_taken_as_resolved": "17%"}}, "failed": {"refractive index": "an error in a change of 76%, against a bar of 3.5% and 18% for predicting no change"}}, "atoms_in_the_cell": {"C": 93, "H": 30}, "density_g_per_cm3": 2.646, "youngs_modulus_gpa": 427.647, "mean_coordination": 3.484, "mean_bond_length_angstrom": 1.479, "formation_energy_ev_per_atom": 0.347, "pressure_gpa": 24.857, "bulk_modulus_gpa": 283.736, "shear_modulus_gpa": 171.223, "failures": [], "structure_from_the_learned_potential": {"cubic_cell_side_angstrom": 8.963, "positions_angstrom": {"C": [[2.066, 2.272, 0.49], [3.034, 1.96, 6.052], [1.083, 2.717, 8.613], [4.079, 0.697, 1.554], [0.897, 6.622, 1.193], [3.837, 3.419, 7.996], [7.576, 5.106, 1.119], [8.699, 2.59, 8.959], [4.212, 5.269, 6.789], [6.243, 7.273, 6.145], [4.136, 1.162, 6.53], [2.9, 0.734, 3.833], [4.088, 0.532, 7.98], [5.221, 8.601, 7.77], [6.6, 7.073, 4.858], [2.831, 3.216, 6.866], [2.286, 4.941, 2.991], [3.557, 2.652, 0.269], [2.394, 5.28, 8.619], [4.739, 7.977, 3.453], [0.368, 1.016, 1.679], [4.944, 7.819, 6.466], [4.439, 1.428, 0.287], [3.197, 7.356, 0.138], [2.998, 5.499, 1.972], [0.065, 8.912, 4.818], [2.746, 6.76, 5.969], [7.168, 6.981, 7.12], [3.9, 3.41, 1.513], [4.501, 6.873, 0.198], [5.742, 2.573, 5.098], [4.04, 8.834, 4.271], [8.819, 0.657, 6.011], [2.501, 1.805, 4.832], [1.424, 3.15, 7.316], [8.421, 6.437, 6.795], [0.098, 5.337, 1.459], [7.568, 8.057, 1.688], [6.909, 1.694, 1.318], [3.785, 4.902, 8.217], [1.835, 8.658, 7.049], [1.941, 7.904, 5.881], [8.376, 0.299, 3.654], [1.182, 5.623, 3.688], [2.453, 3.577, 3.347], [3.991, 6.682, 6.427], [8.335, 1.742, 1.003], [6.26, 2.899, 8.391], [4.633, 0.066, 5.585], [5.24, 3.266, 7.393], [5.55, 7.595, 8.709], [2.805, 8.623, 8.271], [8.954, 5.173, 2.904], [0.998, 7.688, 2.312], [7.68, 3.235, 8.122], [6.692, 5.569, 2.245], [1.991, 5.465, 6.105], [6.859, 7.196, 8.454], [0.892, 5.18, 5.113], [0.698, 3.651, 5.065], [0.454, 3.252, 6.425], [6.567, 1.71, 2.614], [3.008, 1.356, 2.42], [4.705, 5.407, 0.307], [5.502, 4.529, 6.564], [7.913, 7.8, 0.269], [0.313, 7.257, 0.007], [8.813, 8.707, 2.355], [5.305, 2.116, 6.47], [5.431, 4.981, 2.618], [7.658, 6.198, 4.633], [1.078, 7.947, 4.819], [8.02, 2.956, 6.701], [1.714, 1.469, 1.579], [1.537, 5.667, 7.515], [1.438, 7.118, 3.637], [5.013, 4.758, 3.998], [7.012, 1.809, 4.896], [1.781, 2.957, 4.343], [4.325, 4.83, 1.614], [3.337, 2.8, 2.567], [8.612, 5.88, 5.546], [5.84, 4.114, 5.097], [0.425, 6.387, 7.777], [6.955, 7.017, 2.58], [0.695, 0.447, 7.108], [7.844, 1.659, 5.986], [6.035, 7.479, 3.663], [2.356, 6.308, 0.825], [5.9, 1.975, 0.325], [7.76, 5.914, 3.283], [7.343, 1.239, 3.687], [3.106, 4.491, 6.081]], "H": [[4.343, 7.699, 2.495], [4.965, 0.563, 2.14], [2.006, 0.133, 3.777], [6.33, 5.082, 6.983], [0.63, 4.502, 1.028], [3.37, 4.275, 5.083], [7.282, 5.544, 0.171], [4.566, 5.69, 4.369], [6.122, 0.203, 7.548], [3.729, 8.671, 1.314], [2.529, 7.152, 3.642], [6.129, 1.515, 6.821], [6.755, 8.761, 1.621], [7.436, 4.04, 1.101], [1.965, 4.398, 0.112], [5.712, 5.146, 0.046], [5.673, 0.343, 5.353], [4.994, 2.268, 4.37], [5.626, 2.173, 2.839], [8.733, 3.44, 4.53], [1.849, 8.264, 1.96], [6.865, 4.384, 4.893], [7.472, 3.68, 6.133], [2.234, 0.268, 8.962], [7.858, 4.31, 8.124], [7.929, 8.814, 8.797], [8.753, 4.118, 3.076], [4.188, 4.085, 3.875], [0.914, 8.123, 8.793], [0.419, 0.9, 8.028]]}}, "structure_relaxed_by_dft": {"cubic_cell_side_angstrom": 8.963, "positions_angstrom": {"C": [[2.047, 2.268, 0.484], [3.02, 1.954, 6.042], [1.063, 2.719, 8.61], [4.06, 0.696, 1.538], [0.914, 6.63, 1.206], [3.831, 3.425, 7.993], [7.586, 5.135, 1.099], [8.681, 2.601, 0.002], [4.224, 5.271, 6.782], [6.25, 7.294, 6.138], [4.126, 1.16, 6.516], [2.877, 0.722, 3.813], [4.074, 0.516, 7.974], [5.187, 8.568, 7.733], [6.582, 7.037, 4.868], [2.822, 3.216, 6.859], [2.306, 4.947, 3.004], [3.539, 2.642, 0.257], [2.398, 5.295, 8.628], [4.746, 7.992, 3.421], [0.355, 1.004, 1.673], [4.937, 7.828, 6.447], [4.421, 1.413, 0.268], [3.223, 7.371, 0.183], [3.015, 5.496, 1.984], [0.072, 8.911, 4.837], [2.752, 6.756, 5.948], [7.209, 7.103, 7.1], [3.895, 3.376, 1.497], [4.529, 6.899, 0.272], [5.73, 2.566, 5.087], [4.02, 8.818, 4.243], [8.818, 0.656, 6.036], [2.487, 1.783, 4.824], [1.408, 3.156, 7.316], [8.438, 6.503, 6.797], [0.106, 5.355, 1.459], [7.563, 8.041, 1.713], [6.897, 1.689, 1.314], [3.798, 4.917, 8.216], [1.821, 8.637, 7.08], [1.948, 7.908, 5.892], [8.392, 0.306, 3.666], [1.178, 5.614, 3.695], [2.497, 3.578, 3.367], [4.005, 6.678, 6.387], [8.317, 1.726, 0.987], [6.248, 2.903, 8.39], [4.627, 0.067, 5.563], [5.235, 3.271, 7.386], [5.569, 7.629, 8.748], [2.795, 8.623, 8.292], [8.957, 5.173, 2.904], [1.009, 7.688, 2.327], [7.666, 3.245, 8.125], [6.688, 5.492, 2.26], [1.996, 5.469, 6.108], [6.884, 7.283, 8.446], [0.888, 5.158, 5.121], [0.695, 3.635, 5.051], [0.441, 3.241, 6.419], [6.56, 1.694, 2.613], [2.992, 1.351, 2.409], [4.72, 5.411, 0.317], [5.513, 4.533, 6.556], [7.935, 7.788, 0.31], [0.333, 7.276, 0.031], [8.815, 8.703, 2.37], [5.291, 2.113, 6.466], [5.458, 4.894, 2.6], [7.636, 6.156, 4.657], [1.065, 7.938, 4.841], [8.003, 2.944, 6.709], [1.699, 1.475, 1.584], [1.537, 5.69, 7.527], [1.435, 7.111, 3.655], [5.036, 4.775, 3.982], [7.008, 1.8, 4.898], [1.797, 2.958, 4.338], [4.321, 4.787, 1.603], [3.364, 2.782, 2.573], [8.597, 5.861, 5.566], [5.843, 4.105, 5.085], [0.448, 6.434, 7.785], [6.966, 7.023, 2.626], [0.682, 0.432, 7.144], [7.837, 1.65, 5.994], [6.049, 7.491, 3.662], [2.37, 6.302, 0.834], [5.886, 1.969, 0.313], [7.742, 5.887, 3.284], [7.349, 1.237, 3.685], [3.108, 4.496, 6.085]], "H": [[4.369, 7.695, 2.456], [4.949, 0.573, 2.119], [1.995, 0.12, 3.72], [6.35, 5.082, 6.971], [0.639, 4.524, 1.017], [3.376, 4.294, 5.086], [7.298, 5.588, 0.155], [4.675, 5.772, 4.318], [6.071, 0.213, 7.537], [3.706, 8.665, 1.308], [2.526, 7.149, 3.662], [6.111, 1.511, 6.809], [6.747, 8.745, 1.627], [7.468, 4.066, 1.048], [1.963, 4.399, 0.092], [5.727, 5.142, 0.055], [5.648, 0.354, 5.298], [4.984, 2.265, 4.354], [5.598, 2.11, 2.852], [8.74, 3.413, 4.502], [1.861, 8.268, 1.979], [6.874, 4.343, 4.873], [7.459, 3.674, 6.147], [2.236, 0.284, 0.017], [7.843, 4.318, 8.121], [7.942, 8.817, 8.857], [8.76, 4.11, 3.056], [4.151, 4.18, 3.889], [0.917, 8.161, 8.849], [0.392, 0.866, 8.072]]}}, "run_times": ["melt and quenches on learned NEPs in LAMMPS, and an anneal on PET-MAD-S 1.6, 6 runs (117 to 123 atoms): 5,753 to 7,271 s each on 4 vCPUs (AMD EPYC).", "r²SCAN+rVV10 relaxation in VASP, 6 runs (117 to 123 atoms): 245 to 1,167 s each on 16 vCPUs (AMD EPYC).", "r²SCAN response to a field in VASP, 4 runs (117 atoms): 680 to 1,398 s each on 16 vCPUs (AMD EPYC, Intel Xeon).", "r²SCAN+rVV10 force constants in VASP, 4 runs (117 atoms): 346 to 723 s each on 16 vCPUs (AMD EPYC).", "r²SCAN+rVV10 elastic constants in VASP, 6 runs (117 to 123 atoms): 451 to 778 s each on 16 vCPUs (AMD EPYC, Intel Xeon).", "HSE06 levels in VASP, 4 runs (117 atoms): 43 to 87 s each on 16 vCPUs (AMD EPYC, Intel Xeon).", "r²SCAN optical spectrum in VASP, 4 runs (117 atoms): 279 to 409 s each on 16 vCPUs (AMD EPYC)."]}